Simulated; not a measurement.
{"formula": "LaPt3Ga4", "space_group": "P4/mmm", "property": "Bader charges", "method": {"name": "r²SCAN, with Bader's analysis of the density", "program": "our DFT code", "known_error": "In our tests on over 100 crystals, our DFT code's and VASP's mean charges of an element differed by 0.01 e in the median, and by about 0.3 e at most, in perchlorates, where our DFT code's match a calculation with all the electrons."}, "notes": ["Sites are numbered by element in the order of the structure's list, and are given only where an element's atoms differ by 0.05 e or more.", "A Bader charge is not an oxidation state: in a salt it's usually smaller, and in an alloy it also counts how the atoms share the space.", "Our own script averages the atoms' charges, and gives any maximum of the density on a bond between two like atoms of a non-metal or metalloid to those atoms.", "Electrons between the atoms, as in an electride, count as an atom's unless the density has a maximum there.", "The values leave out spin–orbit coupling."], "values": {"mean_charges_e": {"La": 1.7, "Pt": -1.37, "Ga": 0.61}, "charges_of_unlike_sites_e": {"Pt1": -1.42, "Pt2": -1.35}, "mean_basin_volumes_Å3": {"La": 21.4, "Pt": 24.5, "Ga": 14.1}}, "structure": {"cell": {"a": 4.243, "c": 8.409}, "sites": [["La", "1a", 0, 0, 0], ["Pt", "1b", 0, 0, 0.5], ["Pt", "2h", 0.5, 0.5, 0.1617], ["Ga", "4i", 0, 0.5, 0.3279]], "relaxed_in": "r²SCAN", "starting_structure": "a calculated one from the Alexandria database"}, "ground_state": {"method": "r²SCAN", "program": "our DFT code", "energy_above_hull_meV_per_atom": 31, "magnetic_order": "none"}, "repeats": [{"of": "Bader's analysis", "report": ["The program critic2 divided VASP's r²SCAN density of our DFT code's structure among the atoms by Bader's method.", "Bader charges, in e, as each element's mean: La +1.69, Pt −1.37 and Ga +0.61.", "Where an element's atoms differ, their charges by site are: Pt1 −1.41 and Pt2 −1.35."]}], "run_times": {"this_property": ["Our DFT code, r²SCAN single point with Bader charges (8 atoms, 576 k-points): 22 s on 4 vCPUs (AMD EPYC)."]}}